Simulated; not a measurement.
{"reaction": "Hf(vinyl)Cl3 → HfCl3 + vinyl", "what": "Loss of vinyl from trichloro(vinyl)hafnium as a radical, in the gas", "ligands": {"vinyl": "vinyl"}, "about": "Each species is calculated as one uncharged molecule in vacuum, in its lowest form found, whatever its form in a real solid, liquid or vapour. Molecules are chosen to fill series, and some have never been made.", "series": ["Loss of vinyl from M(vinyl)Cl3 as a radical, in the gas", "Loss of X from HfCl3X as a radical, in the gas", "Loss of vinyl from Hf(vinyl)Z3 as a radical, in the gas"], "method": {"program": "The DFT code, in Gaussian basis sets, with all electrons and scalar relativity (X2C).", "structures": "Shapes, conformers and spins were searched with the learned potential OrbMol-v2. The lowest few of each spin were then relaxed in PBE0-D3(BJ), which also gave the harmonic vibrations. That used x2c-TZVPPall on C and H, and the energies' basis on other atoms.", "energies": "Single points on those structures, each with a search for lower electronic states, in x2c-TZVPPall (quadruple zeta from K on) with added diffuse functions, and with no counterpoise correction. Open shells are unrestricted, and so is a singlet where that lowers it. Each species has the spin that is lowest in ωB97M-V, which is the main method. ωB97M(2) is a double hybrid. Its second-order term can fail badly for a partly filled d shell, above all in the first row.", "CCSD(T)": "On restricted Hartree–Fock orbitals, in x2c-TZVPPall, plus MP2's change on going to x2c-QZVPPall with added diffuse functions. Hf to Hg instead have cc-pwCVTZ-PP and cc-pwCVQZ-PP, with core potentials. The valence is correlated, with any shells just under it, and the rest is frozen. It isn't extrapolated to a complete basis.", "thermal_terms": "An ideal gas at 1 bar, of rigid rotors with PBE0-D3(BJ)'s unscaled harmonic vibrations. The entropy of modes under about 100 cm⁻¹ is damped by Grimme's formula. Only one conformer counts, so entropies and free energies of floppy molecules are rough. All the methods share these terms, and the spin–orbit shift.", "charges_and_bond_orders": "Intrinsic charges and spin populations come from the DFT code's own form of intrinsic atomic orbitals, and bond orders are Wiberg–Mayer indices in similar orbitals.", "spin_orbit_coupling": "Its shift is that of self-consistent two-component PBE0, in a triple-zeta basis with spin–orbit core potentials on heavy atoms. A light degenerate radical has its first-order lowering instead, and a free F, Cl or Br atom has its hydride's shift plus that lowering (an atom's from the DFT code's built-in PBE atom)."}, "check_against_measurements": "This reaction counts as unchecked, as the check had too few cases like it. On 30 measured transition metals' bond enthalpies (nearly all to F, Cl or methyl, and none of them to Zr or Hf), ωB97M-V is off by a mean of 18 kJ/mol (4.8%), and passes the marks that were set beforehand.", "check_of_the_search": "Of 139 random reactions that were searched again, with 2.5 times the effort and other random starts, 0 of 263 species and 2 of 32 saddles came out over 4 kJ/mol lower. The largest fall in a barrier was 41 kJ/mol (13%). The reaction enthalpies moved by a mean of 0.1 kJ/mol (0.04%). That leaves out 1 whose repeat hadn't ended.", "products_less_reactants": {"enthalpy_at_298_K_kJ_per_mol": {"ωB97M-V": 355.6, "PBE0-D3(BJ)": 346.7, "r²SCAN-D4": 335.6, "ωB97M(2)": 359.5, "CCSD(T)": 354.2}, "agreement": "The 5 values agree on its sign. They span 24 kJ/mol, or 7% of ωB97M-V's.", "its_parts_kJ_per_mol": {"ωB97M-V electronic energy": 366.8, "spin–orbit shift": -0.3, "PBE0-D3(BJ) zero-point energy": -12.5, "heating to 298 K": 1.6}, "PBE0-D3(BJ)_entropy_at_298_K_J_per_mol_K": 162, "ωB97M-V_Gibbs_energy_at_1_bar_kJ_per_mol": {"298 K": 307, "500 K": 274, "700 K": 241}, "D3(BJ)_dispersion's_part_of_PBE0's_value_kJ_per_mol": 10.8}, "the_broken_bond_in_PBE0-D3(BJ)": {"ligand": "vinyl", "distances_Å": {"Hf–C": 2.157}, "bond_order": 0.9, "relaxed_force_constant_N_per_m": 232, "ligand's_intrinsic_charge_e": -0.3, "ligand's_Bader_charge_e": -0.5, "electronic_energy_to_part_the_unrelaxed_fragments_kJ_per_mol": 399, "their_relaxation_afterwards_kJ_per_mol": {"the rest": -18, "the ligand": -23}}, "ceilings_on_the_rate": {"method": "A rough ceiling, as no path was searched: the equilibrium constant, times the rate at which the two products would rejoin if every collision of hard spheres 5 Å across did so, and at most kT/h. A barrier to rejoining, a change of spin or the need to line up makes the real rate lower, perhaps by powers of ten. It's the forward rate alone, in the high-pressure limit, so a small molecule at a reactor's pressure can be far slower, and a surface far faster. The rates aren't checked against measurements, and an error of 10 kJ/mol changes one 8-fold at 300 °C. The methods share their entropies, whose error can be tenfold too, and isn't in the spread.", "200 °C": {"log10_of_the_rate_per_s": {"ωB97M-V": -20.8, "PBE0-D3(BJ)": -19.9, "r²SCAN-D4": -18.6, "ωB97M(2)": -21.3, "CCSD(T)": -20.7}, "spread_across_methods_in_powers_of_ten": 2.6, "in_ωB97M-V": {"set_by": "the products' parting", "ΔH_kJ_per_mol": 354, "log10_of_the_prefactor_of_exp(−ΔH/RT)_per_s": 18.3}}, "300 °C": {"log10_of_the_rate_per_s": {"ωB97M-V": -14.0, "PBE0-D3(BJ)": -13.2, "r²SCAN-D4": -12.2, "ωB97M(2)": -14.4, "CCSD(T)": -13.9}, "spread_across_methods_in_powers_of_ten": 2.2, "in_ωB97M-V": {"set_by": "the products' parting", "ΔH_kJ_per_mol": 353, "log10_of_the_prefactor_of_exp(−ΔH/RT)_per_s": 18.2}}, "400 °C": {"log10_of_the_rate_per_s": {"ωB97M-V": -9.2, "PBE0-D3(BJ)": -8.5, "r²SCAN-D4": -7.7, "ωB97M(2)": -9.5, "CCSD(T)": -9.1}, "spread_across_methods_in_powers_of_ten": 1.9, "in_ωB97M-V": {"set_by": "the products' parting", "ΔH_kJ_per_mol": 352, "log10_of_the_prefactor_of_exp(−ΔH/RT)_per_s": 18.1}}}, "species": [{"species": "Hf(vinyl)Cl3", "name": "trichloro(vinyl)hafnium", "formula": "C2H3Cl3Hf", "spin": "singlet", "starts_relaxed": {"by the learned potential": 24, "by DFT, until clearly higher": 1}, "in_PBE0-D3(BJ)": {"bonds_to_the_centre": [{"ligand": "vinyl", "count": 1, "distances_Å": {"Hf–C": 2.157}, "bond_order": 0.9, "relaxed_force_constant_N_per_m": 232, "ligand's_intrinsic_charge_e": -0.3}, {"ligand": "Cl", "count": 3, "distances_Å": {"Hf–Cl": 2.311}, "bond_order": 1.06, "relaxed_force_constant_N_per_m": 251, "ligand's_intrinsic_charge_e": -0.32}], "angles_degrees": {"C–Hf–Cl": [106, 107], "Cl–Hf–Cl": [111, 113]}, "centre's_charge_e": {"intrinsic": 1.28, "Bader": 2.38}, "dipole_moment_D": 1.64, "highest_filled_level_eV": -8.49, "orbital_gap_eV": 6.27, "zero_point_energy_kJ_per_mol": 116.9, "entropy_at_298_K_J_per_mol_K": 419, "strongest_harmonic_infrared_bands_[cm⁻¹,km/mol]": [[391, 87], [402, 100], [513, 62], [1020, 30], [1440, 30]], "atoms_Å": "Hf 0.000 0.000 0.000; C -2.687 -0.191 -1.496; C -2.116 -0.299 -0.290; H -3.753 -0.340 -1.654; H -2.117 0.053 -2.388; H -2.778 -0.548 0.543; Cl 0.191 1.733 1.518; Cl 0.917 0.505 -2.068; Cl 0.803 -1.980 0.883"}}, {"species": "HfCl3", "name": "hafnium trichloride", "formula": "Cl3Hf", "spin": "doublet", "⟨S²⟩_in_ωB97M-V": 0.751, "starts_relaxed": {"by the learned potential": 16, "by DFT, until clearly higher": 5}, "in_PBE0-D3(BJ)": {"bonds_to_the_centre": [{"ligand": "Cl", "count": 3, "distances_Å": {"Hf–Cl": 2.307}, "bond_order": 1.06, "relaxed_force_constant_N_per_m": 251, "ligand's_intrinsic_charge_e": -0.33}], "angles_degrees": {"Cl–Hf–Cl": [120]}, "centre's_charge_e": {"intrinsic": 1.0, "Bader": 1.93}, "centre's_intrinsic_spin_population": 1.05, "dipole_moment_D": 0.0, "highest_filled_level_eV": -6.13, "orbital_gap_eV": 3.63, "zero_point_energy_kJ_per_mol": 8.3, "entropy_at_298_K_J_per_mol_K": 347, "strongest_harmonic_infrared_bands_[cm⁻¹,km/mol]": [[393, 173]], "atoms_Å": "Hf 0.000 0.000 0.000; Cl 0.525 -2.243 0.124; Cl -2.089 0.659 -0.722; Cl 1.567 1.585 0.594"}}, {"species": "vinyl", "name": "vinyl radical", "formula": "C2H3", "smiles": "[CH]=C", "spin": "doublet", "⟨S²⟩_in_ωB97M-V": 0.762}], "run_times": ["search over shapes, conformers and spins, with the learned potential OrbMol-v2, 3 runs (4 to 9 atoms): 13 to 39 s each on 4 vCPUs (AMD EPYC).", "PBE0-D3(BJ) relaxations and vibrations, in the DFT code (9 atoms): 420 s on 8 vCPUs (Intel Xeon).", "single points in four functionals, with PBE0's charges and bond orders, in the DFT code (9 atoms): 104 s on 8 vCPUs (AMD EPYC).", "PBE0-D3(BJ) relaxations and vibrations, in the DFT code, 2 runs (4 to 5 atoms): 19 to 500 s each on 4 vCPUs (AMD EPYC).", "single points in four functionals, with PBE0's charges and bond orders, in the DFT code, 2 runs (4 to 5 atoms): 16 to 69 s each on 4 vCPUs (AMD EPYC).", "PBE0 single points without and with spin–orbit coupling, in the DFT code, 3 runs (4 to 9 atoms): 5 to 28 s each on 4 vCPUs (AMD EPYC).", "CCSD(T) in a triple-zeta basis, and MP2 in a quadruple-zeta one, in the DFT code (9 atoms): 99 s on 16 vCPUs (AMD EPYC).", "CCSD(T) in a triple-zeta basis, and MP2 in a quadruple-zeta one, in the DFT code (4 atoms): 118 s on 8 vCPUs (AMD EPYC).", "CCSD(T) in a triple-zeta basis, and MP2 in a quadruple-zeta one, in the DFT code (5 atoms): 8 s on 4 vCPUs (AMD EPYC).", "PBE0-D3(BJ) single points of the two unrelaxed fragments, in the DFT code (4 atoms): 21 s on 4 vCPUs (AMD EPYC)."]}